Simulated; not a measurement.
{"formula": "Na4PbCl6", "space_group": "Cmcm", "property": "effective masses", "method": {"name": "r²SCAN without spin–orbit coupling or phonons, as the bare bands' conductivity masses, averaged over each edge's carriers at 300 K", "program": "The DFT code and BoltzTraP2 26.3.1", "known_error": "Without spin–orbit coupling, masses in compounds of Tl, Pb, Bi, Po or At can be far off, and in our tests on two lead chalcogenides were about four times the measured ones or more."}, "notes": ["A carrier's mass is the harmonic mean over directions.", "The distance to the next band is the least at one k-point, among the states within 0.1 eV of the edge.", "Spin–orbit coupling on its heavy atoms can change the masses markedly.", "Coordinates of k are in the reciprocal axes of the conventional cell.", "The remaining notes are on the crystal's structure and ground state.", "Without spin–orbit coupling, the gap in r²SCAN of a halide of Tl or Pb is typically about 10% too narrow.", "With spin–orbit coupling a gap in r²SCAN is usually too narrow, so it needn't be nearer the real one than the gap without."], "values": {"electron_mass_mₑ": 1.9, "electron_masses_by_direction_mₑ": {"along a": 0.83, "along c": 3.9, "along b": 6.6}, "electron_density_of_states_mass_mₑ": 3.9, "effective_density_of_conduction_states_at_300_K_per_cm3": 2e+20, "conduction_bottom_at": "zone-boundary point k = (0, 1, 0.5)", "distance_to_the_next_conduction_band_eV": 0.0, "hole_mass_mₑ": 2.7, "hole_masses_by_direction_mₑ": {"along a": 1.3, "along b": 3.6, "along c": 20}, "hole_density_of_states_mass_mₑ": 4.6, "effective_density_of_valence_states_at_300_K_per_cm3": 2.5e+20, "valence_top_at": "near k = (0.2, 0, 0)", "distance_to_the_next_valence_band_eV": 0.0}, "structure": {"cell": {"a": 3.98, "b": 13.091, "c": 20.036}, "sites": [["Na", "8f", 0, 0.0946, 0.125], ["Na", "8f", 0, 0.3605, 0.0397], ["Pb", "4c", 0, 0.8424, 0.25], ["Cl", "4a", 0, 0, 0], ["Cl", "4c", 0, 0.1838, 0.25], ["Cl", "8f", 0, 0.2704, 0.5874], ["Cl", "8f", 0, 0.4506, 0.1633]], "relaxed_in": "r²SCAN", "starting_structure": "a calculated one from the Alexandria database"}, "ground_state": {"method": "r²SCAN", "program": "dft", "energy_above_hull_meV_per_atom": 12, "magnetic_order": "none"}, "notes_on_the_results": {"notes": ["Two bands meet at the conduction bottom, to within 5 meV."]}, "run_times": {"this_property": ["r²SCAN single point with band energies, 6 runs (22 atoms, 24 k-points): from 9 s (bands at 33 k-points) to 28 s (bands at 320 k-points) on 16 vCPUs (AMD EPYC), summing to 1.8 min.", "r²SCAN single point with band energies (22 atoms, 24 k-points, bands at 2 k-points): 12 s on 4 vCPUs (Intel Xeon).", "BoltzTraP2, band interpolation and Boltzmann transport (22 atoms, 14 bands, 442 irreducible k-points): 11 s on 4 vCPUs (AMD EPYC).", "Together these used 30 vCPU-minutes."]}}